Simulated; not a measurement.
{"formula": "AgAlO2", "space_group": "R-3m", "property": "relaxed structure and formation energy", "method": {"name": "r²SCAN", "program": "dft", "known_error": "On oxides and halides in our tests, it missed measured formation enthalpies by 0.07 eV per atom and volumes by 1% on average. Its competing phases and elements may have used one too. Put on one zero, their energies agreed within 0.13 meV per atom in nine of ten, but about one magnetic run in fifty ended in another state."}, "notes": ["A learned potential took the relaxation's first steps, and DFT finished it. No distortion of lower symmetry was looked for, except any that an order of spins or orbitals brings, so the crystal may be unstable against one.", "The hull is built from a list of measured and predicted phases of these elements, in the same method. Most of those were relaxed by a learned potential and then loosely by DFT, which in a few left the potential's cell as it was.", "In our tests the cohesive energies of 22 transition metals missed by 0.4 eV per atom on average, and a compound carries its elements' errors in proportion.", "The formation energy is relative to fcc Ag, fcc Al and O₂ molecules.", "r²SCAN puts Cu's and Ag's filled d levels too high, so such a compound's gap is typically 0.8 to 1.5 eV too narrow, and can close."], "values": {"formation_energy_eV_per_atom": -2.182, "energy_above_hull_meV_per_atom": 0, "cohesive_energy_eV_per_atom": 5.22, "band_gap_eV": 1.86, "gap_is_direct": false, "least_direct_gap_eV": 3.37, "density_g_per_cm3": 6.29, "volume_Å3_per_atom": 11.01, "magnetic_order": "none", "dimensions_of_bonding": 3, "is_polar": false, "nearest_neighbours_Å": {"Al–O": 1.92, "Ag–O": 2.11}, "neighbours": {"Ag": "2 O at 2.11 Å (180° apart) and 6 Ag at 2.88 Å", "Al": "6 O at 1.92 Å [AlO₆ octahedron, angles 83 to 97°]", "O": "3 Al at 1.92 Å and 1 Ag at 2.11 Å"}, "shortest_distances_of_other_pairs_Å": {"Al–Al": 2.88, "Ag–Al": 3.49}, "lowest_mixture_of_other_formulas": [{"formula": "Al2O3", "space_group": "R-3c", "share_of_atoms": 0.625, "formation_energy_eV_per_atom": -3.308, "structure_is_from": "the Materials Project"}, {"formula": "Ag2O", "space_group": "Pn-3m", "share_of_atoms": 0.375, "formation_energy_eV_per_atom": -0.148, "structure_is_from": "the Materials Project"}], "energy_above_that_mixture_meV_per_atom": -59}, "measured": ["Measured: band gap 3.2 eV (3-layer polytype, powder, diffuse reflectance).", "Measured on AlAgO2 (P63/mmc): volume 11.09 Å³/atom (diffraction)."], "structure": {"cell": {"a": 2.88, "c": 18.39}, "sites": [["Ag", "3a", 0, 0, 0], ["Al", "3b", 0, 0, 0.5], ["O", "6c", 0, 0, 0.1148]], "relaxed_in": "r²SCAN", "before_relaxation": {"source": "a calculated one from the Materials Cloud three-dimensional crystals database, as copied in the data set Massive Atomic Diversity", "space_group": "R-3m", "cell": {"a": 2.882, "c": 18.3}, "sites": [["Ag", "3a", 0, 0, 0], ["Al", "3b", 0, 0, 0.5], ["O", "6c", 0, 0, 0.1143]]}}, "notes_on_the_results": {"notes": ["Through its 6 O, Al shares edges with 6 Al. That count leaves out Ag.", "Another structure of this formula, a measured one (COD 1509232) in space group P6_3/mmc, is level with the crystal, and has nearly the same volume.", "The relaxed crystal is itself among the listed phases, one built by analogy with a form of AgInO₂.", "No moments survive from a start with parallel spins.", "The band gap is indirect, from a point near k = (0.09, 0.45, 1) to Γ. The least direct gap lies at a point near k = (0.43, 0, 1.29). Here k is in the reciprocal axes of the conventional cell."]}, "run_times": {"relaxation_and_ground_state": ["r²SCAN single point, 2 runs (4 atoms): 5 s (1,024 k-points) and 6 s (256 k-points, spin-polarised) on 4 vCPUs (AMD EPYC).", "r²SCAN relaxation (4 atoms, 256 k-points, 5 steps): 5 s on 4 vCPUs (AMD EPYC).", "r²SCAN single point with band energies, 2 runs (4 atoms, 256 k-points): 4 s (bands at 155 k-points) and 4 s (bands at 28 k-points) on 4 vCPUs (AMD EPYC).", "Together these used 96 vCPU-seconds."]}}